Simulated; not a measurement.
{"series": "Exchange of OiPr in AlMe2(OiPr) with a co-reactant, in the gas", "what_changes": "the co-reactant", "about": "These values are gathered from the members' own records, and the series may have further members that aren't given here. A pair of members is compared in the methods that have both. The methods disagree on it if two put it in opposite orders, each by more than any stated margin, and it's otherwise too close to tell if one is within that margin. Signs are counted likewise. A percentage is null where the mean size is within the margin. Agreement between methods doesn't show that they're right.", "quantities": [{"quantity": "the reaction's enthalpy at 298 K, in kJ/mol", "methods_and_checks": ["Single points, in Gaussian bases, on PBE0-D3(BJ) structures, with shared vibrational and spin–orbit terms. CCSD(T) is in a triple-zeta basis, with MP2's correction to quadruple zeta. A member may never have been made. The check that follows covers only the members that are marked as within it. On 30 measured exchange enthalpies (nearly all the mean, per ligand, of replacing all of a centre's halides, methyls or hydrides with HF or water), ωB97M-V is off by a mean of 5 kJ/mol (11%), and passes the marks that were set beforehand."], "members": [{"member": "HF, which leaves F on the centre and gives H–OiPr", "ωB97M-V": -50.9, "PBE0-D3(BJ)": -49.5, "r²SCAN-D4": -52.2, "ωB97M(2)": -49.9, "CCSD(T)": -49.2}, {"member": "NH3, which leaves NH2 on the centre and gives H–OiPr", "ωB97M-V": 43.4, "PBE0-D3(BJ)": 41.7, "r²SCAN-D4": 44.7, "ωB97M(2)": 43.9, "CCSD(T)": 44.8}, {"member": "H2O, which leaves OH on the centre and gives H–OiPr", "ωB97M-V": 0.9, "PBE0-D3(BJ)": 1.2, "r²SCAN-D4": 0.4, "ωB97M(2)": 1.3, "CCSD(T)": 2.4}], "agreement": {"margin": 4.0, "all methods": {"on_each_member's_sign": {"agree": 2, "disagree": 0, "too_close_to_tell": 1}, "on_each_pair's_order": {"agree": 3, "disagree": 0}}, "PBE0-D3(BJ) against ωB97M-V": {"on_each_member's_sign": {"agree": 2, "disagree": 0, "too_close_to_tell": 1}, "on_each_pair's_order": {"agree": 3, "disagree": 0}, "mean_difference": 0.0, "mean_absolute_difference_as_percent_of_the_mean_size": 3.6, "mean_absolute_difference_in_changes_between_members_as_percent_of_their_mean_size": 3.3}, "r²SCAN-D4 against ωB97M-V": {"on_each_member's_sign": {"agree": 2, "disagree": 0, "too_close_to_tell": 1}, "on_each_pair's_order": {"agree": 3, "disagree": 0}, "mean_difference": -0.167, "mean_absolute_difference_as_percent_of_the_mean_size": 3.3, "mean_absolute_difference_in_changes_between_members_as_percent_of_their_mean_size": 2.8}, "ωB97M(2) against ωB97M-V": {"on_each_member's_sign": {"agree": 2, "disagree": 0, "too_close_to_tell": 1}, "on_each_pair's_order": {"agree": 3, "disagree": 0}, "mean_difference": 0.633, "mean_absolute_difference_as_percent_of_the_mean_size": 2.0, "mean_absolute_difference_in_changes_between_members_as_percent_of_their_mean_size": 0.6}, "CCSD(T) against ωB97M-V": {"on_each_member's_sign": {"agree": 2, "disagree": 0, "too_close_to_tell": 1}, "on_each_pair's_order": {"agree": 3, "disagree": 0}, "mean_difference": 1.53, "mean_absolute_difference_as_percent_of_the_mean_size": 4.8, "mean_absolute_difference_in_changes_between_members_as_percent_of_their_mean_size": 0.3}}}, {"quantity": "the saddle point's enthalpy over the separate reactants at 298 K, in kJ/mol", "methods_and_checks": ["Single points, in Gaussian bases, on PBE0-D3(BJ) structures, with shared vibrational and spin–orbit terms. CCSD(T) is in a triple-zeta basis, with MP2's correction to quadruple zeta. A member may never have been made. The check that follows covers only the members that are marked as within it. A check on 9 measured activation energies (of β-hydride elimination from alkyls of B, Al and Ga, and of the decay of SiH4, Si2H6 and GeH4) missed its marks, as only 5 gave a saddle in PBE0. With ωB97M-V added for such saddles, 9 of the same cases give one, and ωB97M-V is off by a mean of 10 kJ/mol (6.3%), and most on Si2H6, whose saddle lies under its products. Its changes between like molecules are 83% off, and too few are clear for a verdict. Any complex of the two reactants isn't calculated here. Where a Lewis acid meets a base such as NH3 or H2O, the barrier from their complex can be higher by 100 kJ/mol or more."], "members": [{"member": "HF, which leaves F on the centre and gives H–OiPr", "note": "The saddle lies below the separate reactants, which first bind to each other.", "ωB97M-V": -40.8, "PBE0-D3(BJ)": -42.4, "r²SCAN-D4": -45.5, "ωB97M(2)": -38.7, "CCSD(T)": -37.3}, {"member": "NH3, which leaves NH2 on the centre and gives H–OiPr", "note": "The saddle lies below the separate reactants, which first bind to each other. In enthalpy the saddle lies below the separate products, so parting those takes more than this barrier.", "ωB97M-V": -25.1, "PBE0-D3(BJ)": -35.6, "r²SCAN-D4": -37.1, "ωB97M(2)": -23.1, "CCSD(T)": -24.5}, {"member": "H2O, which leaves OH on the centre and gives H–OiPr", "note": "The saddle lies below the separate reactants, which first bind to each other. In enthalpy the saddle lies below the separate products, so parting those takes more than this barrier.", "ωB97M-V": -56.5, "PBE0-D3(BJ)": -63.5, "r²SCAN-D4": -69.4, "ωB97M(2)": -53.8, "CCSD(T)": -55.2}], "agreement": {"margin": 4.0, "all methods": {"on_each_member's_sign": {"agree": 3, "disagree": 0}, "on_each_pair's_order": {"agree": 3, "disagree": 0}}, "PBE0-D3(BJ) against ωB97M-V": {"on_each_member's_sign": {"agree": 3, "disagree": 0}, "on_each_pair's_order": {"agree": 3, "disagree": 0}, "mean_difference": -6.37, "mean_absolute_difference_as_percent_of_the_mean_size": 15.6, "mean_absolute_difference_in_changes_between_members_as_percent_of_their_mean_size": 28.3}, "r²SCAN-D4 against ωB97M-V": {"on_each_member's_sign": {"agree": 3, "disagree": 0}, "on_each_pair's_order": {"agree": 3, "disagree": 0}, "mean_difference": -9.87, "mean_absolute_difference_as_percent_of_the_mean_size": 24.2, "mean_absolute_difference_in_changes_between_members_as_percent_of_their_mean_size": 26.1}, "ωB97M(2) against ωB97M-V": {"on_each_member's_sign": {"agree": 3, "disagree": 0}, "on_each_pair's_order": {"agree": 3, "disagree": 0}, "mean_difference": 2.27, "mean_absolute_difference_as_percent_of_the_mean_size": 5.6, "mean_absolute_difference_in_changes_between_members_as_percent_of_their_mean_size": 2.2}, "CCSD(T) against ωB97M-V": {"on_each_member's_sign": {"agree": 3, "disagree": 0}, "on_each_pair's_order": {"agree": 3, "disagree": 0}, "mean_difference": 1.8, "mean_absolute_difference_as_percent_of_the_mean_size": 4.4, "mean_absolute_difference_in_changes_between_members_as_percent_of_their_mean_size": 9.2}}}]}